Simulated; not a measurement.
{"material": "amorphous Fe₇₄B₁₅Nb₁₁", "nominal_atomic_percent": {"B": 15.0, "Fe": 74.0, "Nb": 11.0}, "how_its_cells_were_made": "The learned potential PET-OMat-S 1.0 cooled 4 melts of about 100 atoms (starting temperature 3000 to 3900 K) at 82 to 110 K/ps, with its pressure corrected to DFT's, to 45% of their starting temperature, and then to 300 K in a few ps. VASP, in r²SCAN at one k-point, with collinear spin from a ferromagnetic start, then relaxed each glass's atoms and volume at 0 K. So fast a quench leaves more disorder than a real glass has, and the composition may really crystallise or unmix.", "cell": "Number 3 of 4. One cell's values scatter about the glass's.", "atoms_in_the_cell": {"B": 15, "Fe": 74, "Nb": 11}, "structure": {"method": "A learned potential's quench, relaxed in r²SCAN by VASP.", "cubic_cell_side_angstrom": 10.523, "positions_angstrom": {"B": [[9.09, 3.99, 3.29], [6.52, 7.24, 2.05], [2.81, 2.16, 6.26], [6.11, 0.81, 2.5], [0.78, 4.0, 9.24], [7.9, 4.91, 8.59], [7.7, 6.94, 5.41], [2.73, 7.48, 7.7], [8.42, 2.45, 10.0], [8.05, 9.43, 8.05], [0.49, 9.42, 6.79], [2.31, 7.89, 3.2], [4.86, 3.9, 9.66], [5.81, 2.3, 7.03], [3.45, 5.25, 4.83]], "Fe": [[0.54, 2.5, 5.68], [2.42, 0.31, 0.52], [1.21, 8.69, 0.21], [5.27, 9.15, 5.48], [8.55, 7.55, 2.07], [5.84, 4.29, 7.89], [1.32, 5.06, 5.68], [5.72, 2.72, 1.8], [3.23, 5.49, 7.19], [5.96, 9.52, 8.92], [7.85, 8.34, 9.95], [5.07, 0.04, 0.58], [0.43, 7.69, 2.33], [6.96, 8.09, 6.98], [3.79, 0.96, 2.55], [6.47, 6.52, 8.82], [7.82, 5.42, 6.64], [3.53, 0.33, 9.02], [9.94, 8.78, 8.75], [9.11, 8.63, 6.06], [9.41, 9.19, 3.48], [9.47, 0.33, 7.35], [7.24, 9.49, 1.55], [5.4, 7.88, 0.48], [10.43, 0.13, 5.16], [7.95, 2.89, 7.79], [4.29, 3.61, 6.09], [9.78, 1.72, 3.29], [9.99, 7.04, 0.14], [8.47, 1.76, 5.69], [3.16, 4.11, 2.15], [1.76, 2.23, 9.76], [1.73, 9.08, 8.48], [3.37, 8.96, 1.63], [8.41, 3.62, 1.42], [0.97, 8.48, 4.75], [6.72, 3.59, 5.58], [7.73, 6.03, 0.44], [3.85, 2.39, 0.38], [4.17, 6.25, 9.23], [1.69, 2.18, 2.08], [2.23, 0.93, 4.67], [3.34, 9.43, 4.09], [4.39, 0.69, 6.87], [8.35, 0.38, 9.54], [1.76, 3.57, 7.53], [6.93, 3.93, 10.08], [1.58, 0.91, 7.36], [10.03, 4.62, 7.45], [1.82, 5.85, 3.47], [7.85, 1.28, 1.32], [2.87, 4.35, 9.84], [5.02, 4.13, 3.77], [10.15, 2.34, 8.54], [2.65, 9.44, 6.39], [8.96, 6.67, 8.43], [3.04, 7.27, 5.44], [3.82, 2.67, 8.22], [9.59, 9.64, 0.91], [7.43, 2.6, 3.46], [10.17, 1.89, 0.65], [5.35, 9.44, 2.91], [9.18, 3.94, 5.26], [7.04, 8.06, 3.99], [0.79, 7.28, 6.76], [6.91, 0.37, 7.0], [3.57, 8.55, 9.73], [9.43, 4.41, 9.92], [0.45, 0.24, 9.56], [9.86, 5.49, 2.0], [1.01, 4.31, 0.85], [4.64, 8.01, 7.5], [0.56, 3.81, 3.42], [2.69, 3.27, 4.4]], "Nb": [[5.49, 6.12, 5.82], [1.2, 6.27, 9.02], [7.27, 5.41, 3.45], [6.03, 1.71, 9.34], [2.56, 6.57, 1.06], [5.19, 1.54, 4.62], [1.16, 10.21, 2.62], [9.75, 6.39, 4.52], [7.53, 10.5, 4.21], [5.35, 5.26, 1.03], [4.48, 6.88, 3.23]]}}, "density": {"method": "The volume that VASP's r²SCAN gave after the learned potential's quench.", "known_error": "Against 31 measured amorphous metals it was 3% high on average, and its root-mean-square error in a change was 9%.", "g_per_cm3": 7.58}}